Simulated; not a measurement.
{"series": "The ions of Ru(NH2)X, in the gas", "what_changes": "the ligand X", "about": "These values are gathered from the members' own records, and the series may have further members that aren't given here. A pair of members is compared in the methods that have both. The methods disagree on it if two put it in opposite orders, each by more than any stated margin, and it's otherwise too close to tell if one is within that margin. Signs are counted likewise. A percentage is null where the mean size is within the margin. Agreement between methods doesn't show that they're right.", "quantities": [{"quantity": "the vertical ionisation energy, in eV", "methods_and_checks": ["Single points in PySCF, in a triple-zeta basis with diffuse functions (quadruple zeta for CCSD(T)), on ωB97X-D3(BJ) structures, with a shared spin–orbit shift and, unless the value is vertical, zero-point energy. A member may never have been made. The check that follows covers only the members that are marked as within it. On 24 measured vertical ionisation energies of transition metals' compounds (d⁰ and d¹⁰ halides and oxides, metallocenes and two carbonyls), ωB97M-V is off by a mean of 0.22 eV (2.3%), which passes the limit of 5% that was set beforehand, as do its trends."], "members": [{"member": "Ru(MeCp)(NH2) (X = MeCp, methylcyclopentadienyl)", "ωB97M-V": 7.0, "PBE0-D3(BJ)": 6.89, "r²SCAN-D4": 6.82, "B2GP-PLYP-D3(BJ)": 7.01, "CCSD(T)": 7.08}, {"member": "RuF(NH2) (X = F)", "note": "In ωB97M-V, RuF(NH2)⁺ at the neutral's structure is a mixture of spins (⟨S²⟩ is 4.27, against 3.75 for a pure quartet), and no energy is corrected for that.", "ωB97M-V": 8.87, "PBE0-D3(BJ)": 8.81, "r²SCAN-D4": 8.66, "B2GP-PLYP-D3(BJ)": 8.99, "CCSD(T)": 8.89}, {"member": "RuCl(NH2) (X = Cl)", "note": "In ωB97M-V, RuCl(NH2)⁺ at the neutral's structure is a mixture of spins (⟨S²⟩ is 4.25, against 3.75 for a pure quartet), and no energy is corrected for that.", "ωB97M-V": 8.84, "PBE0-D3(BJ)": 8.7, "r²SCAN-D4": 8.52, "B2GP-PLYP-D3(BJ)": 8.93, "CCSD(T)": 8.8}, {"member": "Ru(NH2)2 (X = NH2, amido)", "note": "The quintet of Ru(NH2)2 lies too close to its triplet to be sure of its spin.", "ωB97M-V": 7.48, "PBE0-D3(BJ)": 7.5, "r²SCAN-D4": 7.44, "B2GP-PLYP-D3(BJ)": 7.43, "CCSD(T)": 7.39}], "agreement": {"margin": 0.05, "all methods": {"on_each_member's_sign": {"agree": 4, "disagree": 0}, "on_each_pair's_order": {"agree": 5, "disagree": 0, "too_close_to_tell": 1}}, "PBE0-D3(BJ) against ωB97M-V": {"on_each_member's_sign": {"agree": 4, "disagree": 0}, "on_each_pair's_order": {"agree": 5, "disagree": 0, "too_close_to_tell": 1}, "mean_difference": -0.0725, "mean_absolute_difference_as_percent_of_the_mean_size": 1.0, "mean_absolute_difference_in_changes_between_members_as_percent_of_their_mean_size": 7.6}, "r²SCAN-D4 against ωB97M-V": {"on_each_member's_sign": {"agree": 4, "disagree": 0}, "on_each_pair's_order": {"agree": 5, "disagree": 0, "too_close_to_tell": 1}, "mean_difference": -0.187, "mean_absolute_difference_as_percent_of_the_mean_size": 2.3, "mean_absolute_difference_in_changes_between_members_as_percent_of_their_mean_size": 12.5}, "B2GP-PLYP-D3(BJ) against ωB97M-V": {"on_each_member's_sign": {"agree": 4, "disagree": 0}, "on_each_pair's_order": {"agree": 5, "disagree": 0, "too_close_to_tell": 1}, "mean_difference": 0.0425, "mean_absolute_difference_as_percent_of_the_mean_size": 0.8, "mean_absolute_difference_in_changes_between_members_as_percent_of_their_mean_size": 8.5}, "CCSD(T) against ωB97M-V": {"on_each_member's_sign": {"agree": 4, "disagree": 0}, "on_each_pair's_order": {"agree": 5, "disagree": 0, "too_close_to_tell": 1}, "mean_difference": -0.0075, "mean_absolute_difference_as_percent_of_the_mean_size": 0.7, "mean_absolute_difference_in_changes_between_members_as_percent_of_their_mean_size": 8.2}}}, {"quantity": "the adiabatic ionisation energy, in eV", "methods_and_checks": ["Single points in PySCF, in a triple-zeta basis with diffuse functions (quadruple zeta for CCSD(T)), on ωB97X-D3(BJ) structures, with a shared spin–orbit shift and, unless the value is vertical, zero-point energy. A member may never have been made. Each ion has the lowest form that any start reached. Other isomers weren't searched for, and may lie lower. The check that follows covers only the members that are marked as within it. On 23 measured adiabatic ionisation energies of transition metals' compounds (small oxides, carbonyls, Cp compounds and three monofluorides), ωB97M-V is off by a mean of 0.22 eV (2.9%), which passes the limit of 5% that was set beforehand, as do its trends."], "members": [{"member": "Ru(MeCp)(NH2) (X = MeCp, methylcyclopentadienyl)", "ωB97M-V": 6.82, "PBE0-D3(BJ)": 6.73, "r²SCAN-D4": 6.67, "B2GP-PLYP-D3(BJ)": 6.84, "CCSD(T)": 6.93}, {"member": "RuF(NH2) (X = F)", "note": "In the reference determinant of B2GP-PLYP-D3(BJ), RuF(NH2)⁺ is a mixture of spins (⟨S²⟩ is 4.07, against 3.75 for a pure quartet), which makes B2GP-PLYP-D3(BJ) less sure.", "ωB97M-V": 8.71, "PBE0-D3(BJ)": 8.62, "r²SCAN-D4": 8.46, "B2GP-PLYP-D3(BJ)": 8.88, "CCSD(T)": 8.68}, {"member": "RuCl(NH2) (X = Cl)", "ωB97M-V": 8.52, "PBE0-D3(BJ)": 8.39, "r²SCAN-D4": 8.24, "B2GP-PLYP-D3(BJ)": 8.54, "CCSD(T)": 8.46}, {"member": "Ru(NH2)2 (X = NH2, amido)", "note": "The quintet of Ru(NH2)2 lies too close to its triplet to be sure of its spin.", "ωB97M-V": 7.32, "PBE0-D3(BJ)": 7.28, "r²SCAN-D4": 7.25, "B2GP-PLYP-D3(BJ)": 7.19, "CCSD(T)": 7.23}], "agreement": {"margin": 0.05, "all methods": {"on_each_member's_sign": {"agree": 4, "disagree": 0}, "on_each_pair's_order": {"agree": 6, "disagree": 0}}, "PBE0-D3(BJ) against ωB97M-V": {"on_each_member's_sign": {"agree": 4, "disagree": 0}, "on_each_pair's_order": {"agree": 6, "disagree": 0}, "mean_difference": -0.0875, "mean_absolute_difference_as_percent_of_the_mean_size": 1.1, "mean_absolute_difference_in_changes_between_members_as_percent_of_their_mean_size": 3.9}, "r²SCAN-D4 against ωB97M-V": {"on_each_member's_sign": {"agree": 4, "disagree": 0}, "on_each_pair's_order": {"agree": 6, "disagree": 0}, "mean_difference": -0.188, "mean_absolute_difference_as_percent_of_the_mean_size": 2.4, "mean_absolute_difference_in_changes_between_members_as_percent_of_their_mean_size": 10.6}, "B2GP-PLYP-D3(BJ) against ωB97M-V": {"on_each_member's_sign": {"agree": 4, "disagree": 0}, "on_each_pair's_order": {"agree": 6, "disagree": 0}, "mean_difference": 0.02, "mean_absolute_difference_as_percent_of_the_mean_size": 1.1, "mean_absolute_difference_in_changes_between_members_as_percent_of_their_mean_size": 13.1}, "CCSD(T) against ωB97M-V": {"on_each_member's_sign": {"agree": 4, "disagree": 0}, "on_each_pair's_order": {"agree": 6, "disagree": 0}, "mean_difference": -0.0175, "mean_absolute_difference_as_percent_of_the_mean_size": 0.9, "mean_absolute_difference_in_changes_between_members_as_percent_of_their_mean_size": 9.2}}}, {"quantity": "the adiabatic electron affinity, in eV", "methods_and_checks": ["Single points in PySCF, in a triple-zeta basis with diffuse functions (quadruple zeta for CCSD(T)), on ωB97X-D3(BJ) structures, with a shared spin–orbit shift and, unless the value is vertical, zero-point energy. A member may never have been made. Each ion has the lowest form that any start reached. Other isomers weren't searched for, and may lie lower. The check that follows covers only the members that are marked as within it. On 36 measured adiabatic electron affinities of transition metals' compounds (mostly oxides and carbonyls, with only two halides), ωB97M-V is off by a mean of 0.20 eV (9.8%), which passes the limit of 12% that was set beforehand, as do its trends."], "members": [{"member": "Ru(MeCp)(NH2) (X = MeCp, methylcyclopentadienyl)", "ωB97M-V": 0.19, "PBE0-D3(BJ)": 0.2, "r²SCAN-D4": 0.32, "B2GP-PLYP-D3(BJ)": 0.28, "CCSD(T)": 0.31}, {"member": "RuF(NH2) (X = F)", "ωB97M-V": 1.61, "PBE0-D3(BJ)": 1.41, "r²SCAN-D4": 1.47, "B2GP-PLYP-D3(BJ)": 1.61, "CCSD(T)": 1.65}, {"member": "RuCl(NH2) (X = Cl)", "ωB97M-V": 1.95, "PBE0-D3(BJ)": 1.71, "r²SCAN-D4": 1.75, "B2GP-PLYP-D3(BJ)": 1.92, "CCSD(T)": 1.95}, {"member": "Ru(NH2)2 (X = NH2, amido)", "note": "The quintet of Ru(NH2)2 lies too close to its triplet to be sure of its spin. Ru(NH2)2⁻ keeps 2 imaginary modes, of up to 130i cm⁻¹, which pushing the atoms that way didn't remove.", "ωB97M-V": 1.19, "PBE0-D3(BJ)": 1.01, "r²SCAN-D4": 1.02, "B2GP-PLYP-D3(BJ)": 1.17, "CCSD(T)": 1.31}], "agreement": {"margin": 0.05, "all methods": {"on_each_member's_sign": {"agree": 4, "disagree": 0}, "on_each_pair's_order": {"agree": 6, "disagree": 0}}, "PBE0-D3(BJ) against ωB97M-V": {"on_each_member's_sign": {"agree": 4, "disagree": 0}, "on_each_pair's_order": {"agree": 6, "disagree": 0}, "mean_difference": -0.153, "mean_absolute_difference_as_percent_of_the_mean_size": 12.8, "mean_absolute_difference_in_changes_between_members_as_percent_of_their_mean_size": 13.5}, "r²SCAN-D4 against ωB97M-V": {"on_each_member's_sign": {"agree": 4, "disagree": 0}, "on_each_pair's_order": {"agree": 6, "disagree": 0}, "mean_difference": -0.095, "mean_absolute_difference_as_percent_of_the_mean_size": 13.0, "mean_absolute_difference_in_changes_between_members_as_percent_of_their_mean_size": 17.9}, "B2GP-PLYP-D3(BJ) against ωB97M-V": {"on_each_member's_sign": {"agree": 4, "disagree": 0}, "on_each_pair's_order": {"agree": 6, "disagree": 0}, "mean_difference": 0.01, "mean_absolute_difference_as_percent_of_the_mean_size": 2.8, "mean_absolute_difference_in_changes_between_members_as_percent_of_their_mean_size": 6.7}, "CCSD(T) against ωB97M-V": {"on_each_member's_sign": {"agree": 4, "disagree": 0}, "on_each_pair's_order": {"agree": 6, "disagree": 0}, "mean_difference": 0.07, "mean_absolute_difference_as_percent_of_the_mean_size": 5.7, "mean_absolute_difference_in_changes_between_members_as_percent_of_their_mean_size": 7.7}}}, {"quantity": "the peak of the total cross section for ionisation by electrons, in Å²", "methods_and_checks": ["The binary-encounter-Bethe (BEB) model, on PySCF's Hartree–Fock orbitals with its threshold moved to DFT's ionisation energy, or on G₀W₀'s levels from ωB97X-D3(BJ). Both have core potentials beyond Ne. On 1 measured peak cross section of a transition metal's compound, BEB on Hartree–Fock's levels is off by 0.30 Å² (2.0%), but that is too few to judge."], "members": [{"member": "Ru(MeCp)(NH2) (X = MeCp, methylcyclopentadienyl)", "BEB on Hartree–Fock's levels": 22.1, "BEB on G₀W₀'s levels": 26.2}, {"member": "RuF(NH2) (X = F)", "BEB on Hartree–Fock's levels": 8.21, "BEB on G₀W₀'s levels": 10.0}, {"member": "RuCl(NH2) (X = Cl)", "BEB on Hartree–Fock's levels": 10.6, "BEB on G₀W₀'s levels": 12.6}, {"member": "Ru(NH2)2 (X = NH2, amido)", "note": "The quintet of Ru(NH2)2 lies too close to its triplet to be sure of its spin.", "BEB on Hartree–Fock's levels": 11.1, "BEB on G₀W₀'s levels": 13.6}], "agreement": {"BEB on G₀W₀'s levels against BEB on Hartree–Fock's levels": {"on_each_member's_sign": {"agree": 4, "disagree": 0}, "on_each_pair's_order": {"agree": 6, "disagree": 0}, "mean_difference": 2.6, "mean_absolute_difference_as_percent_of_the_mean_size": 20.0, "mean_absolute_difference_in_changes_between_members_as_percent_of_their_mean_size": 17.6}}}, {"quantity": "the mean static electronic polarisability, in Å³", "methods_and_checks": ["ωB97M-V without its VV10 term, in PySCF, with all electrons in x2c-TZVPPall and diffuse functions. The polarisability is the electronic part alone, from the dipole in small static fields. The check that follows covers only the members that are marked as within it. On 16 measured polarisabilities (of hydrides, halides, three metallocenes and OsO4), ωB97M-V is off by a mean of 0.31 Å³ (3.6%), which passes the limit of 6% that was set beforehand, as do its trends."], "members": [{"member": "Ru(MeCp)(NH2) (X = MeCp, methylcyclopentadienyl)", "ωB97M-V": 16.2}, {"member": "RuF(NH2) (X = F)", "ωB97M-V": 7.04}, {"member": "RuCl(NH2) (X = Cl)", "ωB97M-V": 9.72}, {"member": "Ru(NH2)2 (X = NH2, amido)", "note": "The quintet of Ru(NH2)2 lies too close to its triplet to be sure of its spin.", "ωB97M-V": 9.57}]}]}